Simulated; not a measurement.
{"formula": "LiTi2Cl6", "space_group": "C2/m", "property": "magnetic ordering temperature, exchange couplings and magnons", "method": {"name": "r²SCAN+U+rVV10 (U = 1.4 eV on Ti) fit to collinear orders' energies, with a classical Monte Carlo", "program": "The DFT code and UppASD 6.0.2", "known_error": "On oxides and fluorides with a U it was mostly too low, and came within a quarter of the measured ordering temperature for 7 of 9 in our first test but only 1 of 11 in a second, where it gave 0.1 to 2 times the measured one, and it was far too high for a ferromagnetic iodide."}, "notes": ["These values belong to the calculated collinear order, which may well not be the real one, and another order would have others.", "The couplings are from the energies of collinear orders, with the relaxed crystal held. 19 runs were made, in cells of up to 18 atoms. The k-meshes have 45 to 90 points.", "The Curie–Weiss temperature is much rougher than an ordering temperature, and can have the wrong sign where couplings compete.", "A coupling's neighbours are the number of such pairs that an atom of its first site has, on average.", "With the same couplings, quantum spins S would have mean-field and Curie–Weiss temperatures (S + 1)/S times as large as these classical ones.", "With a U the couplings and magnons may still be too strong. Classical spins order too low, which can hide that in the temperature.", "The remaining notes are on the crystal's structure and ground state.", "In our tests on five chlorides and bromides, the gap in r²SCAN with a U was up to 1.5 eV too narrow.", "r²SCAN+U+rVV10 can choose the wrong magnetic order, or give one to a crystal that really has none.", "A U can give moments to a compound with one d electron that really has none, as it does the metal SrVO₃, and VO₂, whose ions really pair.", "With a U, an order of the d orbitals can distort a crystal far more than it really does."], "caution": "Some of these results are doubtful; see the notes after them.", "structure": {"cell": {"a": 6.299, "b": 10.614, "c": 5.844, "beta": 90.09}, "sites": [["Li", "2a", 0, 0, 0], ["Ti", "4g", 0, 0.3413, 0], ["Cl", "4i", 0.3348, 0, 0.7518], ["Cl", "8j", 0.1681, 0.1684, 0.233]], "relaxed_in": "r²SCAN+U+rVV10 (U = 1.4 eV on Ti)", "starting_structure": "a calculated one from the Alexandria database"}, "values": {"curie_temperature_K": null, "mean_field_temperature_K": null, "curie_weiss_temperature_K": 611, "model_keeps_the_order": true, "magnon_bandwidth_meV": null, "mean_spins_with_what_they_induce_μB": {"Ti": 1.5}, "chief_couplings": [{"pair": "Ti–Ti", "distance_Å": 3.37, "neighbours": 1, "J_meV": 155.3}, {"pair": "Ti–Ti", "distance_Å": 3.7, "neighbours": 2, "J_meV": 4.2}, {"pair": "Ti–Ti", "distance_Å": 6.17, "neighbours": 4, "J_meV": -1.3}, {"pair": "Ti–Ti", "distance_Å": 6.3, "neighbours": 2, "J_meV": 1.9}, {"pair": "Ti–Ti", "distance_Å": 7.14, "neighbours": 2, "J_meV": -2.2}]}, "ground_state": {"method": "r²SCAN+U+rVV10", "program": "dft", "energy_above_hull_meV_per_atom": 0, "magnetic_order": "ferromagnetic", "kind_of_order_is_decided_in_this_method": false}, "notes_on_the_results": {"notes": ["They are fitted to E = −Σ J e·e over pairs of unit vectors, so a positive J favours parallel spins. There are 8 couplings, out to 7.1 Å, which take in those of longer bonds. Of the couplings, 3 are too small to tell from none, and taken as none. The fit has no separate term for one bond within that reach, at 6.92 Å, so its coupling is either missing or taken in by others. The fit misses the energies by 0.20 meV per spin, where those energies span 160 meV per spin.", "All of one atom's couplings add up to: Ti +158 meV.", "In the model this order is stable against every small turn, so no spiral, canting or other order lies lower.", "In a classical Monte Carlo (UppASD) it is disordered even at a twenty-fifth of the 611 K of mean field, so no ordering temperature or magnons are given. Its couplings of over a twentieth of the strongest join the spins only into small groups.", "The remaining notes are on the crystal's structure and ground state.", "The crystal's relaxation began in space group P-31m with 9 atoms in the primitive cell, and didn't keep that symmetry.", "The magnetic order is undecided, since the lowest states are too close to rank with confidence."]}, "run_times": {"this_property": ["r²SCAN+U+rVV10 single point, 2 runs (9 atoms, 90 k-points, spin-polarised): 27 to 55 s each on 4 vCPUs (Intel Xeon).", "r²SCAN+U+rVV10 single point, 17 runs (18 atoms, spin-polarised): from 5 s (45 k-points) to 85 s (48 k-points) on 16 vCPUs, summing to 5.5 min.", "UppASD, classical Heisenberg Monte Carlo temperature scan with the model's ground state and spin waves (2 spins and 11 couplings per cell, supercells of some thousands of spins): 7 s on 16 vCPUs (Intel Xeon).", "Together these used 95 vCPU-minutes."]}}